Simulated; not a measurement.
{"formula": "Y2MgZrN", "space_group": "P4/mmm", "property": "orbital make-up of the electronic states", "method": {"name": "r²SCAN, with Löwdin's projections of the states", "program": "our DFT code", "known_error": "In our tests on 61 crystals, our DFT code and VASP agreed within 0.05 eV on a centre and 1 point on a share nine times in ten, but another choice of orbitals often changes a share by 10 to 60% of itself, and typically moves a centre by 0.1 eV, or by 0.3 for an early metal's d and 0.7 for a metal's p."}, "notes": ["Our DFT code projects the states on free atoms' orbitals, made orthogonal by Löwdin's method, and our own script averages over energy, so counts and shares are approximate.", "A shell's centre is the mean energy of the middle 80% of its filled states, over all its element's atoms, and its marks are the means around their 10% and 90% points. Its count includes its share of the bonds, so a formally empty shell has one too.", "What a shell has below the lowest energy that is counted, as in the 2s bands of N, O and F, is left out, so its count can be short.", "Energies are from the Fermi level, and states are counted down to −12 eV. A shell may have gaps between its marks, so its centre is a mean and needn't be a level. Weight in a distant band can pull a mark far out, and the centre too.", "Densities of states are of both spins, and are converged to about 5%, except beside narrow peaks and in dips. Those at the Fermi level are averaged over about 0.1 eV, so beside a steep edge they take in its tail.", "The rest of the states lies in shells that aren't named, such as most elements' outer s, or in no orbital, as between the atoms. Most metals' empty p shells aren't projected on, so their neighbours' counts and shares take in part of that weight.", "The d shell of Y is wide enough to take in part of the neighbours' states, so its weight in the filled states and at the Fermi level can be too high."], "values": {"filled_shells": {"Y 4d": {"electrons_per_atom": 2.1, "centre_eV": -1.5, "lower_mark_eV": -4.2, "upper_mark_eV": -0.2}, "Zr 4d": {"electrons_per_atom": 2.9, "centre_eV": -1.55, "lower_mark_eV": -4.4, "upper_mark_eV": -0.2}, "N 2p": {"electrons_per_atom": 4.1, "centre_eV": -3.99, "lower_mark_eV": -5.0, "upper_mark_eV": -2.9}}, "states_at_the_fermi_level_per_eV_per_atom": 0.61, "mean_states_per_eV_per_atom_in_ranges_from_the_fermi_level": {"−1.5 to 0 eV": 0.76, "−0.3 to 0 eV": 0.78, "0 to 0.3 eV": 0.51, "0 to 1.5 eV": 0.62}, "shares_at_the_fermi_level_percent": {"Y 4d": 49, "Zr 4d": 36, "N 2p": 1, "the rest": 14}, "states_at_the_fermi_level_per_eV_per_atom_of_its_element": {"Y 4d": 0.75, "Zr 4d": 1.1, "N 2p": 0.046}}, "structure": {"cell": {"a": 4.862, "c": 4.541}, "sites": [["Y", "2e", 0, 0.5, 0.5], ["Mg", "1a", 0, 0, 0], ["Zr", "1c", 0.5, 0.5, 0], ["N", "1d", 0.5, 0.5, 0.5]], "relaxed_in": "r²SCAN", "starting_structure": "a calculated one from the Alexandria database"}, "ground_state": {"method": "r²SCAN", "program": "our DFT code", "energy_above_hull_meV_per_atom": 70, "magnetic_order": "none"}, "notes_on_the_results": {"notes": ["Within 1.5 eV of the Fermi level the density of states, per eV and atom and averaged over about 0.1 eV, is highest (1.27) at the upper end of that range. Within 1.5 eV of the Fermi level it is lowest (0.44) at +1.05 eV."]}, "run_times": {"this_property": ["Our DFT code, r²SCAN single point with density of states (5 atoms, 392 k-points, 2,940-point k-mesh for the density of states): 55 s on 4 vCPUs (Intel Xeon)."]}}